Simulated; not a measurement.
{"formula": "PdCu4Zn15", "space_group": "P4/mmm", "property": "electric field gradients and quadrupole couplings", "method": {"name": "r²SCAN", "program": "dft", "known_error": "In our tests on 74 crystals, 83 quadrupole couplings of various elements lay typically 10% from the measured ones, and within 25% four times in five, though small ones can be far off."}, "caution": "Some of these results are doubtful; see the notes after them.", "structure": {"cell": {"a": 3.755, "c": 18.792}, "sites": [["Pd", "1a", 0, 0, 0], ["Cu", "2g", 0, 0, 0.2039], ["Cu", "2g", 0, 0, 0.4009], ["Zn", "1c", 0.5, 0.5, 0], ["Zn", "2e", 0, 0.5, 0.5], ["Zn", "2h", 0.5, 0.5, 0.2028], ["Zn", "2h", 0.5, 0.5, 0.4012], ["Zn", "4i", 0, 0.5, 0.1044], ["Zn", "4i", 0, 0.5, 0.3021]], "relaxed_in": "r²SCAN", "starting_structure": "a calculated one from the Alexandria database"}, "values": {"sites": null}, "ground_state": {"method": "r²SCAN", "program": "dft", "energy_above_hull_meV_per_atom": 41, "magnetic_order": "none"}, "notes_on_the_results": {"notes": ["The gradients are for atoms at rest. Vzz is the tensor's principal value of largest size, in 10²¹ V/m², and η its asymmetry. C_Q is the size of eQVzz/h, for ⁶³Cu, which has spin 3/2 and Q = −220 mb (Stone, IAEA, INDC(NDS)-0833, 2021). A site's number counts its element's sites in the structure's order. None is given as a value, since a gradient at Cu didn't settle.", "The gradient at Cu1 didn't settle, since its Vzz of about +0.38 changes by 0.37 on a coarser mesh of k-points.", "The gradient at Cu2 didn't settle, since its Vzz of about +0.03 changes by 0.20 on a coarser mesh of k-points.", "Vzz at other sites: Pd −0.74, Zn1 +3.24, Zn2 +0.67, Zn3 +0.15, Zn4 +0.87, Zn5 +1.22, Zn6 +0.83. Vzz at Pd, Zn3 and Zn6 is unsure, since it changes much with the k-points.", "At another element's site that isn't called unsure, a coarser mesh of k-points may change the gradient by up to a quarter, or by 0.04 × 10²¹ V/m² where it is small."]}, "run_times": {"this_property": ["r²SCAN single point with electric field gradients, 2 runs (20 atoms): 16 s (507 k-points) and 33 s (864 k-points) on 16 vCPUs."]}}